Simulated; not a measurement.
{"formula": "Pb3(SeO3)2Cl2", "space_group": "C2/c", "property": "effective masses", "method": {"name": "r²SCAN without spin–orbit coupling or phonons, as the bare bands' conductivity masses, averaged over each edge's carriers at 300 K", "program": "The DFT code and BoltzTraP2 26.3.1", "known_error": "Without spin–orbit coupling, masses in compounds of Tl, Pb, Bi, Po or At can be far off, and in our tests on two lead chalcogenides were about four times the measured ones or more."}, "notes": ["A carrier's mass is the harmonic mean over directions.", "The distance to the next band is the least at one k-point, among the states within 0.1 eV of the edge.", "Spin–orbit coupling on its heavy atoms can change the masses markedly.", "Coordinates of k are in the reciprocal axes of the conventional cell.", "The remaining notes are on the crystal's structure and ground state.", "The gap in r²SCAN is typically 20 to 30% too narrow, by our tests.", "With spin–orbit coupling a gap in r²SCAN is usually too narrow, so it needn't be nearer the real one than the gap without."], "structure": {"cell": {"a": 13.457, "b": 5.619, "c": 13.134, "beta": 94.58}, "sites": [["Pb", "4e", 0, 0.0568, 0.25], ["Pb", "8f", 0.208, 0.4878, 0.8579], ["Se", "8f", 0.1045, 0.4986, 0.1162], ["Cl", "8f", 0.1493, 0.0176, 0.9361], ["O", "8f", 0.0154, 0.444, 0.3661], ["O", "8f", 0.1382, 0.2675, 0.6957], ["O", "8f", 0.1576, 0.2741, 0.1946]], "relaxed_in": "r²SCAN", "starting_structure": "a measured one from the Crystallography Open Database"}, "values": {"electron_mass_mₑ": 0.48, "electron_masses_by_direction_mₑ": {"at 21° from [10−1]": 0.6, "across that direction": 0.43}, "electron_density_of_states_mass_mₑ": 0.47, "effective_density_of_conduction_states_at_300_K_per_cm3": 8e+18, "conduction_bottom_at": "zone-boundary point k = (1, 0, 0)", "distance_to_the_next_conduction_band_eV": 0.5, "hole_mass_mₑ": 1.1, "hole_masses_by_direction_mₑ": {"at 18° from [101]": 0.7, "at 20° from [10−1]": 1.1, "along b": 3.9}, "hole_density_of_states_mass_mₑ": 1.3, "effective_density_of_valence_states_at_300_K_per_cm3": 3.7e+19, "valence_top_at": "zone-boundary point k = (1, 0, 0)", "distance_to_the_next_valence_band_eV": 0.17}, "ground_state": {"method": "r²SCAN", "program": "dft", "energy_above_hull_meV_per_atom": 0, "magnetic_order": "none"}, "run_times": {"this_property": ["r²SCAN single point with band energies, 6 runs (26 atoms, 24 k-points): from 9 s (bands at 10 k-points) to 49 s (bands at 320 k-points) on 16 vCPUs (AMD EPYC), summing to 3.2 min.", "BoltzTraP2, band interpolation and Boltzmann transport (26 atoms, 7 bands, 500 irreducible k-points): 13 s on 4 vCPUs (Intel Xeon).", "Together these used 52 vCPU-minutes."]}}